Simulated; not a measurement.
{"formula": "Ag10Si3S11", "space_group": "P-1", "property": "point defect", "of": {"defect": "P on Si's site", "site": ["Si", "2i", 0.4845, 0.2094, 0.4604]}, "method": {"name": "r²SCAN supercell at one k-point, searched from several starting structures in PBEsol, corrected for its size, and set against HSE06's band edges", "program": "VASP 6.6.1, with our DFT code for the band edges and the permittivity, and pydefect 0.10.1 for the correction"}, "notes": ["Only the nearest neighbours are listed, so longer bonds may be left out.", "The remaining notes are on the crystal's structure and ground state.", "r²SCAN puts Cu's and Ag's filled d levels too high, so such a compound's gap is typically 0.6 to 1.1 eV too narrow, and can close."], "caution": "Some of these results are doubtful; see the notes after them.", "structure": {"cell": {"a": 6.433, "b": 12.389, "c": 13.569, "alpha": 68.7, "beta": 80.06, "gamma": 79.15}, "sites": [["Ag", "2i", 0.0087, 0.2668, 0.3129], ["Ag", "2i", 0.0588, 0.687, 0.4706], ["Ag", "2i", 0.1143, 0.9625, 0.6534], ["Ag", "2i", 0.2051, 0.5852, 0.0357], ["Ag", "2i", 0.2349, 0.4007, 0.8316], ["Ag", "2i", 0.2864, 0.8375, 0.1225], ["Ag", "2i", 0.2851, 0.3615, 0.6297], ["Ag", "2i", 0.3278, 0.0234, 0.9009], ["Ag", "2i", 0.3916, 0.9674, 0.2989], ["Ag", "2i", 0.3367, 0.7308, 0.8108], ["Si", "2i", 0.1938, 0.1793, 0.0639], ["Si", "2i", 0.3024, 0.5137, 0.3021], ["Si", "2i", 0.4845, 0.2094, 0.4604], ["S", "2i", 0.0168, 0.5258, 0.6647], ["S", "2i", 0.0312, 0.3285, 0.1049], ["S", "2i", 0.1053, 0.0175, 0.1782], ["S", "2i", 0.1111, 0.2021, 0.911], ["S", "2i", 0.1945, 0.8639, 0.5141], ["S", "2i", 0.285, 0.1564, 0.609], ["S", "2i", 0.3232, 0.6796, 0.3084], ["S", "2i", 0.3954, 0.1718, 0.3365], ["S", "2i", 0.4704, 0.4962, 0.1577], ["S", "2i", 0.4705, 0.8186, 0.9456], ["S", "2i", 0.4819, 0.3963, 0.4295]], "relaxed_in": "r²SCAN", "starting_structure": "a calculated one from the Materials Project"}, "values": {"host_band_gap_eV": 2.01, "stable_charges": [1, -1], "further_charges_may_be_stable": true, "transition_levels": [{"charges": "+1/-1", "above_valence_band_eV": 1.36, "below_conduction_band_eV": 0.65}], "formation_energy_with_fermi_level_at_valence_band_top_eV": {"+1": -0.45, "-1": 2.27}, "formation_energy_with_fermi_level_in_mid_gap_eV": 0.55, "growth_for_these_energies": {"favours_the_defect": "most", "chemical_potentials_from_elements_at_0_K_eV": {"P": -0.07, "Si": -1.31}, "in_equilibrium_with": ["solid Ag₈SiS₆ from the Materials Project", "solid Ag₃P₁₁ from the Materials Project", "solid Ag₃PS₄ from the Materials Project"]}}, "ground_state": {"method": "r²SCAN", "program": "our DFT code", "energy_above_hull_meV_per_atom": 0, "magnetic_order": "none"}, "notes_on_the_results": {"notes": ["Charges from +1 to −1 were calculated, in a supercell of 96 atoms whose images lie 12.8 Å apart. There, at one mean-value k-point, away from Γ, VASP relaxed 14 defect structures with PBEsol, and then, with r²SCAN, the best at each charge that the defect held. A relaxation stops, often at its first step in the second functional, once it is predicted to gain under 4 meV more in the first or 8 meV in the second, and that gain is counted. One that runs out of steps may have up to 50 meV left. The size correction (after Kumagai and Oba) uses a static permittivity of 11.3 to 14.7 by axis. Of three sites it is on the one that is lowest at a charge of +1, by 0.01 and 0.12 eV in PBEsol. Its other charges were started only there, and on another site its levels may differ.", "Aligned by the mean electrostatic potential, HSE06's valence-band top lies 0.48 eV below r²SCAN's, and its conduction-band bottom 0.15 eV above r²SCAN's, whose gap is 1.38 eV with the supercell's settings. Unless it is said below, a deep level stays put while those edges move, so its depth changes by that edge's shift.", "The level (+1/−1) is where those two charges cross, but the charge 0 may be stable between them, since the search for a trapped electron found only one that has at most a quarter of its orbital on any one atom, and whose depth this method can't give. Such a carrier can still be a small polaron that one atom shares with its neighbours. By r²SCAN or r²SCAN+rVV10, with the self-interaction taken out, most that we examined had over two thirds of their orbital on seven atoms. The charge of −1 may not be stable at all, since the state at a charge of 0 may lie lower.", "At a charge of +1, it has 4 S at 2.01 to 2.14 Å, where Si had 4 S at 2.09 to 2.19 Å. At a charge of −1, it has 3 S at 2.04 to 2.17 Å and 1 Ag at 2.44 Å, where Si had 4 S at 2.09 to 2.19 Å (of which 1 S is now 4.12 Å away), and lies 1.3 Å off the site, and 2 Ag atoms have moved 0.9 to 1.1 Å off their sites.", "These further numbers aren't settled. A state at a charge of 0 isn't counted, since a carrier might trap itself more deeply. If it is counted, then by r²SCAN's own states, at +1, 0 and −1, (+1/0) lies 0.38 eV inside the conduction band. A carrier in a wide orbital is counted from its band edge there, and moves with it from r²SCAN to HSE06. The energy of a hole in a wide orbital depends on the cell. At its one k-point, the perfect crystal's highest filled level lies 0.09 eV below the valence-band top. At a charge of 0 the search for a trapped electron found one that is bound by 0.39 eV, but only 24% of it lies on its leading atom. The distortion that traps the electron costs 0.87 eV, so that its light would peak at 0.76 eV.", "With the Fermi level less than 0.45 eV above the valence-band top its energy is below zero, so it would form until it had pushed the Fermi level back.", "The remaining notes are on the crystal's structure and ground state.", "The crystal's relaxation moved far from the starting structure."], "on_the_method": {"known_error": "Twenty donors' levels were 0.15 eV from measured ones on average, but the seven deeper than 0.1 eV were 0.4 off and the worst 1.4; formation energies were 0.5 eV off for Schottky and Frenkel pairs, nearly all in halides, and a like calculation of neutral oxygen vacancies was 0.8 eV off."}}, "run_times": {"this_property": ["Our DFT code, r²SCAN single point (48 atoms, 12 k-points): 7 s on 16 vCPUs (AMD EPYC).", "Our DFT code, HSE06 single point with band energies (48 atoms, 6 k-points, bands at 1 k-point): 4.8 min on 32 vCPUs (Intel Xeon).", "Our DFT code, r²SCAN single point with band energies (48 atoms, 30 k-points, bands at 4 k-points): 61 s on 16 vCPUs (Intel Xeon).", "Our DFT code, r²SCAN DFPT Γ-point phonons, permittivity and Born charges with their ground state (48 atoms, 24 k-points, further k-points of its own for the field's response): 38 min on 16 vCPUs (Intel Xeon).", "Our DFT code, r²SCAN DFPT Γ-point phonons with their ground state (48 atoms, 72 k-points): 70 min on 16 vCPUs (Intel Xeon).", "pydefect, finite-size charge corrections, 16 runs: 2 to 3 s each on 4 vCPUs (Intel Xeon), summing to 35 s.", "Its runs, timed or not, include those on the perfect crystal, and any on an element, but not those behind its hull of competing phases."]}}